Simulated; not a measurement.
{"fragment": "SiH3CH3", "formula": "SiCH6", "covered_by": "iPr-dad*, 1 in the cell, or 0.6 a nm²", "abbreviations": {"iPr-dad": "1,4-diisopropyl-1,4-diazabutadiene, C8H16N2"}, "face": "CoSi(100)", "about": "Part of a network of reactions for the thermal atomic layer deposition of CoSi on itself. The slab was cut from the crystal at rev-vdW-DF2's lattice (a = 4.419 Å), and is 7.5 Å thick, with its lowest 50% of atoms held and Co and Si outermost. In rev-vdW-DF2 it had the lowest surface energy, by only 1 to 3%, of 29 endings of 6 low-index faces that aren't polar, each in its smallest cell, at chemical potentials midway between those of the film's equilibria with its two neighbouring solids. In rev-vdW-DF2's tests of this slab with Cl, CO and an adatom, a finer k-mesh than the energies' moved an energy of adsorption by up to 0.008 eV (0.5%), a wider cell (where the site was the same) by 0.005 eV (0.3%), and more held layers by 0.01 eV (0.7%), where the percentages are of those energies' mean size. The clean slab has no moment in rev-vdW-DF2, but r²SCAN+rVV10 has a magnetic state that is 20 meV an atom lower, which isn't used.", "method": "Plane-wave PAW DFT in our DFT code. rev-vdW-DF2 made the structures and vibrations, from starts that learned potentials proposed, and r²SCAN+rVV10, optB88-vdW and RPBE are single points on those structures. optB88-vdW is close kin to rev-vdW-DF2, so their agreement shows little. RPBE has no dispersion, so it binds large fragments too weakly, to the slab and to each other. A star marks what is adsorbed. Energies are electronic, with no zero-point energy unless they say so. PET-MAD ran with D3 dispersion. The slab is Co64Si64, with its lowest 64 atoms held, in a cell of 1.56 nm² by 25 Å, with a dipole correction. Its k-mesh is 2×2 shifted for structures and 2×2 shifted for energies, which are extrapolated from a Gaussian smearing of 0.2 eV. Each energy had a search for lower electronic states. rev-vdW-DF2's also tested for a magnet, and the other methods have spin only where it found one. In a bond or a structure the slab's atoms are marked (s) and the layer's (l), and z is from the slab's highest atom under the layer alone. Atoms count as bonded within 1.22 times the sum of their covalent radii plus 0.1 Å, and hollows of different stacking aren't told apart. Wavenumbers are with the slab held still, so by the reduced mass the stretch of a bond to one of its atoms is too low, by up to about half where that atom is much the lighter. The layer is held still too, so the stretch of a heavy atom's bond to one of its light atoms can be several times too low. The layer's copies are spectators, and whatever the equation names is added to them. Every structure has that same count, which stay whole on the slab but are arranged anew, and its energy is taken against the layer alone, as its own search arranged it, which needn't be the lowest way. What is added can squeeze the spectators into the rest of a small cell, which can cost more than on a wide face at this coverage. Only a metal atom that is added, bare or in a complex, may bond to spectators, and not if one of its ligands is their like. Any other bond to one counts as another species, and so as another step. Whether such a layer would form, or last at a process's temperature, isn't tested here.", "the_layer_alone_in_rev-vdW-DF2": {"copies_by_their_bonds": {"C to 1 Co; C to 1 Co and 1 Si; N to 1 Co and 1 Si; N to 1 Si": 1}}, "known_errors": ["Against 9 binding energies of H, O and small molecules on Ru, Rh and Ir, derived from measurements, the mean absolute error was 0.33 eV (29% of the mean size) in rev-vdW-DF2, 0.49 (43%) in r²SCAN+rVV10, 0.33 (29%) in optB88-vdW and 0.29 (25%) in RPBE. In rev-vdW-DF2, all of them were too strong. RPBE's error is mostly that of NH₃ and two alkanes, which it binds too weakly or not at all. In rev-vdW-DF2, 7 differences between them of over 0.2 eV (0.61 on average) were 25% off, and 100% had the right sign. So rev-vdW-DF2 missed our pass mark (0.2 eV and 25%, with differences under 50% off and 85% right in sign). Trends between faces are barely tested. No measured case had a halogen, a precursor or a large ligand, or was on Mo or a compound.", "That check is of clean faces. Among spectators only two values were checked, water's binding among O on Ru and CO's barrier to burning among O on Rh (with 0.44 of a layer, against the measured 0.5), and the mean absolute error was 0.18 eV (20% of the mean size) in rev-vdW-DF2, 0.33 (37%) in r²SCAN+rVV10, 0.18 (21%) in optB88-vdW and 0.27 (30%) in RPBE. These are too few for a pass.", "A lower arrangement may exist. A fragment that is no step's reactant has seldom had such a start.", "Of 161 random states and tops on covered faces, a search twice as long from another seed found one lower by over 0.1 eV for 29 (18%), by 1.12 eV at most, and only a higher one for 25. It found one for 1 of the 2 that had none.", "In 14 random cases with no spin in the narrower cells, VASP's r²SCAN+rVV10 gave the saddles' heights over their two ends within 0.008 eV of this program's on average (1.0% of their mean size), and 0.04 eV at worst."], "search": "The learned potential PET-MAD relaxed 56 starts, and then 32 changes to the lowest. The starts brought the free molecule down onto the layer or into a hole in it, or took its poses from the clean face, so a lower form may lie behind a barrier. Some were set aside, as it broke up (8 starts). Another learned potential relaxed the lowest again. DFT relaxed 5 of the proposed structures.", "reaction": "SiH3CH3(g) → SiH3CH3*", "its_energy_eV": {"covered": {"rev-vdW-DF2": -1.25, "r²SCAN+rVV10": -1.45, "optB88-vdW": -1.21, "RPBE": -0.5, "range": "0.95 eV, 86% of their mean size (0.24 eV without RPBE)", "signs": "agree"}}, "entrance": "PET-MAD pressed the molecule through the layer onto the slab and lifted it off in several ways, and DFT relaxed only the highest point of the lowest one or two, with the height of its centre held and springs that keep its bonds from stretching far, which can raise it. A point whose layer then moved by over 0.8 Å is passed over, so the easiest way in may be lower. It lay 5.5 Å from the slab, and at -0.08 eV against the free molecule in rev-vdW-DF2. So no clear barrier over the gas was seen, but the potential may hide one further in. The layer moved by up to 0.4 Å in that relaxation, so a point further in may lie higher.", "in_rev-vdW-DF2": {"bonded": "Si to 1 Co and 1 Si; H to 1 Co", "bonds_to_the_slab_Å": {"Si5–Co(s)": [2.31], "Si5–Si(s)": [2.73], "H6–Co(s)": [1.5]}, "own_bonds_Å": {"C1–H2": 1.1, "C1–H3": 1.1, "C1–H4": 1.1, "C1–Si5": 1.89, "Si5–H6": 1.83, "Si5–H7": 1.5, "Si5–H8": 1.54}, "bader_charge_e": -0.07, "bader_charges_e": {"C1": -0.7, "H2": 0.02, "H3": 0.01, "H4": 0.0, "Si5": 2.2, "H6": -0.29, "H7": -0.66, "H8": -0.65}, "work_function_eV": {"the_layer_alone": 3.91, "with_it": 3.94}, "moment_of_the_cell_μB": {"the_layer_alone": 0.19, "with_it": 0.23}, "wavenumbers_cm-1": "48 60 120 169 178 241 396 454 568 655 696 821 849 868 930 1226 1398 1404 1875 1907 2083 2927 3001 3014", "to_the_nearest_spectators_Å": ["H6–H(l) 2.48"], "structure_Å": "C1 0.00 0.00 3.12; H2 -0.81 -0.49 2.55; H3 0.06 -0.46 4.11; H4 -0.27 1.06 3.24; Si5 1.64 -0.17 2.20; H6 1.77 1.46 1.36; H7 2.76 0.30 3.09; H8 1.92 -1.68 2.20; Si(s) 2.58 -1.42 -0.03; Co(s) 1.62 0.71 0.06; H(l) 2.30 3.42 2.78"}, "notes": ["So that value says nothing of the layer's effect, and isn't given."], "doubts": ["Some of these results are doubtful; see the notes after them."], "notes_on_the_results": {"doubts": ["SiH3CH3* has a moment, but r²SCAN+rVV10 would make the whole slab a magnet. So that method ran without spin, and its energy includes rev-vdW-DF2's change with spin, of -0.00 eV.", "In rev-vdW-DF2 1 of 5 starts of SiH3CH3* didn't stay as they were. The lowest of those became SiH2CH3* + H*, 0.03 eV above the given state, which may be short-lived.", "On PET-MAD 8 of 56 starts of SiH3CH3* broke up, so it may split where it reaches the slab, as most of those starts put it in a ready hole in the layer. Its state is only the lowest that stayed whole.", "The layer alone has a moment, but r²SCAN+rVV10 would make the whole slab a magnet. So that method ran without spin, and its energy includes rev-vdW-DF2's change with spin, of -0.00 eV."]}, "run_times": ["a search for a fragment's layers with the learned potential PET-MAD (284 atoms): 8,229 s on 16 vCPUs (AMD EPYC).", "anneals by molecular dynamics, and relaxations with a learned potential, and not DFT (154 atoms): 117 s on one shared H100.", "relaxations with a learned potential, and not DFT, 2 runs (154 to 162 atoms): 2 to 3 s each on one shared H100.", "rev-vdW-DF2 relaxation of a slab in our DFT code, 10 runs (154 to 162 atoms): 309 to 1,670 s each on 16 vCPUs (AMD EPYC, Intel Xeon).", "rev-vdW-DF2 single point on a slab in our DFT code, with a search for lower electronic states, 9 runs (154 to 162 atoms): 69 to 3,207 s each on 16 vCPUs (AMD EPYC, Intel Xeon).", "a search for a fragment's poses with the learned potential PET-MAD (136 atoms): 539 s on 16 vCPUs (Intel Xeon).", "a search for a fragment's poses among spectators with the learned potential PET-MAD (162 atoms): 2,160 s on 16 vCPUs (Intel Xeon).", "r²SCAN+rVV10 single point on a slab in our DFT code, with a search for lower electronic states, 4 runs (154 to 162 atoms): 317 to 523 s each on 16 vCPUs (AMD EPYC, Intel Xeon).", "optB88-vdW single point on a slab in our DFT code, with a search for lower electronic states, 4 runs (154 to 162 atoms): 951 to 1,454 s each on 16 vCPUs (AMD EPYC, Intel Xeon).", "RPBE single point on a slab in our DFT code, with a search for lower electronic states, 4 runs (154 to 162 atoms): 1,369 to 1,782 s each on 16 vCPUs (AMD EPYC, Intel Xeon).", "rev-vdW-DF2 force constants of an adsorbate by finite differences in our DFT code, 2 runs (162 atoms): 736 to 1,367 s each on 16 vCPUs (AMD EPYC, Intel Xeon).", "rev-vdW-DF2 relaxation with a molecule's height held in our DFT code, with the learned potential PET-MAD choosing the steps, 2 runs (162 atoms): 190 to 485 s each on 16 vCPUs (AMD EPYC, Intel Xeon)."]}